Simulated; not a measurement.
{"formula": "La8P3OSe4", "space_group": "R-3m", "property": "electric field gradients and quadrupole couplings", "method": {"name": "r²SCAN+rVV10", "program": "dft", "known_error": "In our tests on 74 crystals, 83 quadrupole couplings of various elements lay typically 10% from the measured ones, and within 25% four times in five, though small ones can be far off."}, "notes": ["The gradients are for atoms at rest. Vzz is the tensor's principal value of largest size. A coupling is the size of eQVzz/h, for the isotope's tabulated quadrupole moment Q (Stone, IAEA, INDC(NDS)-0833, 2021). A site's number counts its element's sites in the structure's order."], "caution": "Some of these results are doubtful; see the notes after them.", "values": {"sites": {"La1": {"Vzz_1e21_V_per_m2": 0.31, "asymmetry": 0.0, "Vzz_axis": "along c", "isotope": "139La", "quadrupole_coupling_size_MHz": 1.55, "highest_NQR_line_MHz": 0.332}, "La2": {"Vzz_1e21_V_per_m2": 9.99, "asymmetry": 0.02, "Vzz_axis": "towards a neighbouring O", "isotope": "139La", "quadrupole_coupling_size_MHz": 49.7, "highest_NQR_line_MHz": 10.7}, "P": {"Vzz_1e21_V_per_m2": -0.47, "asymmetry": 0.48}, "O": {"Vzz_1e21_V_per_m2": 0.32, "asymmetry": 0.0, "isotope": "17O", "quadrupole_coupling_size_MHz": 0.196, "highest_NQR_line_MHz": 0.059}, "Se1": {"Vzz_1e21_V_per_m2": -0.4, "asymmetry": 0.0}, "Se2": {"Vzz_1e21_V_per_m2": 2.3, "asymmetry": 0.35}}}, "structure": {"cell": {"a": 8.362, "c": 21.004}, "sites": [["La", "6c", 0, 0, 0.2449], ["La", "18h", 0.1603, 0.8397, 0.5746], ["P", "9d", 0.5, 0, 0.5], ["O", "3b", 0, 0, 0.5], ["Se", "3a", 0, 0, 0], ["Se", "9e", 0.5, 0, 0]], "relaxed_in": "r²SCAN+rVV10", "starting_structure": "a calculated one from the Alexandria database"}, "ground_state": {"method": "r²SCAN+rVV10", "program": "dft", "energy_above_hull_meV_per_atom": 72, "magnetic_order": "none"}, "notes_on_the_results": {"notes": ["At P, O, Se1 and Se2, a coarser mesh of k-points may change the gradient by up to a quarter, or by 0.04 × 10²¹ V/m² where it is small."]}, "run_times": {"this_property": ["r²SCAN+rVV10 single point with electric field gradients, 2 runs (16 atoms): 22 s (6×6×6 k-mesh) and 25 s (448 k-points) on 16 vCPUs (Intel Xeon)."]}}